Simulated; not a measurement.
{"material": "amorphous Ga₂₅Ge₁₄Se₆₁", "nominal_atomic_percent": {"Ga": 25.0, "Ge": 14.0, "Se": 61.0}, "how_its_cells_were_made": "A learned potential (a NEP) cooled 6 melts of about 100 atoms (starting temperature 1200 K) at 0.7 K/ps, under 0.3 GPa, and another, PET-MAD, annealed them. VASP, in r²SCAN+rVV10 without spin, then relaxed each glass's atoms and volume at 0 K. The melts were cooled under a load, which was chosen to bring six trial glasses near their measured densities. So fast a quench leaves more disorder than a real glass has, and the composition may really crystallise or unmix.", "cell": "Number 3 of 6. One cell's values scatter about the glass's.", "atoms_in_the_cell": {"Ga": 24, "Ge": 14, "Se": 60}, "structure": {"method": "A learned potential's quench, last relaxed in r²SCAN+rVV10 by our DFT code.", "cubic_cell_side_angstrom": 13.86, "positions_angstrom": {"Ga": [[6.88, 11.65, 3.46], [0.77, 0.29, 0.63], [4.7, 13.84, 7.89], [3.02, 0.47, 11.27], [5.65, 10.17, 1.09], [6.94, 0.48, 10.36], [4.39, 6.92, 4.17], [6.71, 2.1, 3.01], [10.5, 6.25, 5.91], [13.56, 6.87, 1.12], [13.17, 12.78, 10.66], [5.94, 6.74, 11.54], [8.75, 1.65, 0.29], [10.21, 7.61, 12.88], [12.77, 7.85, 7.67], [4.68, 3.38, 9.81], [0.51, 1.66, 3.09], [4.94, 6.69, 7.78], [13.73, 1.79, 9.31], [7.17, 5.31, 5.29], [8.14, 11.82, 8.85], [7.94, 4.13, 11.74], [5.19, 2.71, 13.5], [10.49, 5.96, 9.75]], "Ge": [[2.09, 8.02, 6.4], [3.72, 3.47, 3.5], [11.37, 2.77, 10.82], [1.0, 10.05, 9.33], [1.58, 11.44, 13.14], [12.27, 1.43, 6.17], [10.67, 6.98, 1.97], [2.5, 8.53, 13.7], [12.9, 8.02, 4.59], [10.84, 12.65, 6.33], [8.4, 11.53, 13.48], [4.66, 10.43, 5.98], [10.25, 0.16, 3.16], [6.8, 9.22, 11.42]], "Se": [[1.46, 10.16, 1.23], [4.52, 1.83, 1.84], [11.9, 2.04, 3.85], [8.37, 3.31, 1.9], [10.42, 0.01, 0.82], [10.35, 7.6, 7.97], [3.38, 2.79, 11.85], [4.79, 13.1, 10.25], [5.71, 3.2, 4.93], [6.96, 10.61, 5.65], [3.48, 5.49, 2.39], [13.68, 2.96, 7.25], [9.98, 10.93, 7.61], [6.71, 7.05, 3.79], [13.28, 12.55, 13.07], [0.62, 2.6, 0.88], [1.34, 13.71, 9.63], [9.19, 9.59, 11.9], [10.48, 8.12, 4.13], [8.3, 6.3, 10.86], [9.39, 4.39, 5.14], [8.76, 6.69, 0.71], [10.0, 1.0, 6.68], [8.76, 12.92, 10.92], [12.64, 10.55, 10.12], [11.86, 6.58, 11.53], [7.11, 5.91, 7.58], [12.1, 5.13, 1.87], [3.47, 12.47, 6.32], [3.41, 5.78, 6.16], [10.4, 3.76, 8.92], [7.12, 13.8, 7.8], [0.71, 7.57, 9.15], [11.58, 0.58, 9.79], [10.0, 3.32, 12.76], [2.57, 9.92, 11.61], [4.75, 11.91, 2.45], [3.39, 9.22, 4.32], [11.87, 8.67, 0.73], [7.89, 0.13, 3.89], [13.17, 13.15, 6.55], [0.8, 7.69, 3.12], [6.26, 4.9, 13.34], [3.98, 8.99, 7.88], [7.05, 2.87, 9.86], [1.31, 6.56, 13.26], [6.7, 0.86, 13.12], [3.71, 2.23, 7.97], [0.6, 13.17, 2.76], [5.96, 11.1, 12.7], [10.74, 11.91, 4.04], [1.97, 2.57, 4.77], [7.95, 10.1, 1.93], [13.63, 3.27, 11.21], [12.95, 6.0, 5.91], [2.96, 13.36, 13.49], [4.2, 5.86, 10.03], [4.66, 8.0, 0.61], [6.84, 9.8, 9.14], [13.11, 9.74, 6.17]]}}, "density": {"method": "The volume that VASP's r²SCAN+rVV10 gave after the learned potential's quench.", "known_error": "It was about 4% under the measured density in 32 chalcogenide glasses and films.", "g_per_cm3": 4.63}, "thermal_conductivity": {"method": "Calculated by the harmonic theory of Allen and Feldman, in r²SCAN+rVV10 without spin, by our plane-wave PAW DFT code. That relaxed the cell's atoms again at its volume, to 0.003 eV/Å, and found its force constants by perturbation theory, at 420 eV and Γ. They were interpolated to 4×4×4 wavevectors, with the long-ranged forces of the Born charges. A mode's diffusivity sums its couplings to the others by the heat flux, and we gave that sum's delta function a Gaussian's standard deviation of 0.47 meV, which is four spacings of the lower half of the modes. The modes have Bose–Einstein statistics, and the structure is frozen at every temperature. Anharmonicity, the long free paths of sound waves, any electrons' heat and a film's interfaces are left out.", "known_error": "It usually reads low, and it failed its check on changes. For about 35 chalcogenide glasses and films at room temperature, it gave a median of about 0.75 of the measured value, and 0.6 to 1.15 for eight in ten. Most bulk selenides read about 0.7, as did Ge₂Sb₂Te₅, the best-measured film, while one laboratory's films and two Te-rich glasses mostly read high. It followed the changes among bulk Ge–Ga–Se glasses, but among like tellurides it did worse than assuming none. Other temperatures are unchecked, and many such glasses soften or crystallise below 600 K.", "at_300_k_w_per_m_k": 0.195, "along_x_y_and_z_at_300_k_w_per_m_k": [0.18, 0.187, 0.218], "by_temperature_w_per_m_k": {"100 K": 0.167, "150 K": 0.182, "200 K": 0.189, "250 K": 0.193, "300 K": 0.195, "400 K": 0.197, "500 K": 0.198, "600 K": 0.199}}, "dielectric_response": {"method": "Perturbation theory in r²SCAN+rVV10 by our DFT code, on one shifted k-point, with the ions' part from the harmonic modes at Γ. One soft mode can dominate that part in a cell.", "known_error": "These weren't checked against measurements, and defect levels in a quenched cell's gap can inflate them. In 99 chalcogenide cells the electronic constant was a median 6% above that of a method in VASP, and the static one 9%. In this cell, the program warned that the k-points may be too few for this response.", "electronic_dielectric_constant": 7.03, "static_dielectric_constant": 11.6, "mean_born_charges_e": {"Ga": 2.46, "Ge": 2.4, "Se": -1.54}}, "run_times": ["r²SCAN+rVV10 relaxation, perturbation theory with a field and Allen–Feldman sums in our DFT code (98 atoms): 2,989 s on 16 vCPUs (AMD EPYC)."]}